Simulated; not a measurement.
{"title": "Cl* + H* → HCl(g), at the two atoms of one dimer (Si–Cl and Ge–H) on Si₀.₇₅Ge₀.₂₅(001)-2×1, strained to the lattice of Si (−1.0%)", "sort": "recombinative desorption", "process": "epitaxy on Si₀.₇₅Ge₀.₂₅ from the vapour, or its doping, pretreatment or contamination", "equation": "Cl* + H* → HCl(g)", "surface": "Si₀.₇₅Ge₀.₂₅(001)-2×1, strained to the lattice of Si (−1.0%): rows of dimers, eight to a cell. It is clean but for the reacting site. The site is the two atoms of one dimer (Si and Ge), of which the first bears Cl and the second H. In the equation, * marks a group on the surface.", "series": [{"series": "recombinative desorption, as the crystal changes (reaction: Cl* + H* → HCl(g); face: (001)-2×1; cover of the other sites: none; strain: that of growth on Si; at the two atoms of one dimer (Si–Cl and Ge–H))", "what_changes": "the crystal", "here": "Si₀.₇₅Ge₀.₂₅"}, {"series": "recombinative desorption, as the site's atoms change (reaction: Cl* + H* → HCl(g); crystal: Si₀.₇₅Ge₀.₂₅; face: (001)-2×1; cover of the other sites: none; site: the two atoms of one dimer; strain: that of growth on Si)", "what_changes": "the site's atoms", "here": "at the two atoms of one dimer (Si–Cl and Ge–H)"}, {"series": "recombinative desorption, as the reaction changes (crystal: Si₀.₇₅Ge₀.₂₅; face: (001)-2×1; cover of the other sites: none; site: the two atoms of one dimer; site's atoms: Si and Ge; strain: that of growth on Si)", "what_changes": "the reaction", "here": "Cl* + H* → HCl(g), at the two atoms of one dimer (Si–Cl and Ge–H)"}, {"series": "recombinative desorption, as the cover of the other sites changes (reaction: Cl* + H* → HCl(g); crystal: Si₀.₇₅Ge₀.₂₅; face: (001)-2×1; strain: that of growth on Si; at the two atoms of one dimer (Si–Cl and Ge–H))", "what_changes": "the cover of the other sites", "here": "none"}, {"series": "recombinative desorption, as the site changes (reaction: Cl* + H* → HCl(g); crystal: Si₀.₇₅Ge₀.₂₅; face: (001)-2×1; cover of the other sites: none; site's atoms: Si and Ge; strain: that of growth on Si)", "what_changes": "the site", "here": "at the two atoms of one dimer (Si–Cl and Ge–H)"}], "method": {"slab": "The slab has 7 atomic layers, and was built, before its strain, at the weighted mean of the r²SCAN+rVV10 lattice constants of Si and Ge. Its atoms are in one fixed random arrangement, apart from the site's, and other arrangements would give other values. Its lowest two layers are held, as is the underside's ending of H. The top's reconstruction and cover were chosen, and weren't tested against others. For this record DFT relaxed all but the 64 held atoms of the slab's 146 (Ge₂₈Si₈₄H₃₃Cl), in a periodic cell of 15.37 by 15.37 Å at 90° (2.36 nm²) that is 25 Å high.", "dft": "Plane-wave PAW DFT in our DFT code, with a cutoff of 510 eV (around which the plane waves fade out), the single k-point (0.25, 0.25), Gaussian smearing of 0.02 eV and a dipole correction. Each gas is one molecule in a box, at the same cutoff. Structures were converged on r²SCAN+rVV10's own forces, to 0.03 eV/Å unless a doubt says otherwise, by our optimiser, in which a learned potential only chooses the next point. Each energy is then a single point with a search for lower electronic states, magnetic ones included. The values in HSE06-D3(BJ), rev-vdW-DF2 and RPBE are such single points on r²SCAN+rVV10's structures, and not those methods' own minima or saddles. RPBE has no dispersion term, so can put a state that dispersion binds, as it does a large adsorbed molecule, far too high.", "search": "Paths were searched with the potential PET-MAD (PET-MAD-S 1.6, learned from r²SCAN without spin), with D3(BJ) added. From 3 choices of reacting atoms it relaxed 189 poses with the bonds half made, tried to climb from 3 of them to saddles, and drove the bonds from 20 other starts, and found 20 paths, repeats included. 2 of the lowest paths were then tried in DFT. The record gives one that runs downhill from the gas if there is one, and otherwise the lowest, preferring those without side reactions. A lower path, or another reaction altogether, may exist.", "zero_point_terms": "They are harmonic, from the vibrations of 8 atoms at and around the reacting bonds, with all the others held. Each is for r²SCAN+rVV10's own states, and needn't suit a method whose value is between others."}, "known_errors": ["This sort of step missed our check against measurements. Against 6 measured barriers to the desorption of H₂ from Si, Ge and diamond, and of HCl and HBr from Ge, with zero-point terms added and the lowest of our mechanisms for each, r²SCAN+rVV10 was off by 0.33 eV on average (15% of their mean size), and too high in 4. On the same structures the error was 0.34 eV (15%) in HSE06-D3(BJ), 0.43 eV (19%) in rev-vdW-DF2, 0.49 eV (21%) in RPBE. Of 8 differences over 0.3 eV between those cases, r²SCAN+rVV10 had the right sign in 8, and was off by 0.63 eV (39%) on average. Most of the references rest on desorption peaks with an assumed prefactor, and are uncertain by about 15%. The largest misses, on diamond, are each for one mechanism. ", "In 94 random steps of this kind, a second search with two to four times the tries found a path more than 0.1 eV lower, or one with no barrier, in 6, where barriers averaged 1.0 eV. Six slower ones hadn't ended, and neither search can find a mechanism that wasn't among its routes.", "On our structures, mostly of non-metals, VASP's single points repeated 133 of r²SCAN+rVV10's barriers to 0.008 eV on average (1% of their mean size), and 159 reaction energies to 0.012 eV (1%). A finer k-mesh moved such values by under 0.01 eV on average (under 1%), and by 0.17 eV at most.", "Energies are electronic ones, extrapolated to no smearing, with no zero-point, thermal or entropy terms and no spin–orbit coupling. They hold for this slab and coverage, and the slab's size wasn't varied for this case."], "reacting_bonds": {"site_and_mechanism": "the two groups join and leave", "bonds_to_form": ["Cl146–H145"], "bonds_to_break": ["Ge12–H145"], "pairs_that_the_search_drew_together": ["Si11–H145"], "bonds_free_to_break_or_stay": ["Si11–Cl146"]}, "outcome": "No saddle was found. The path rose to a shallow minimum 2.10 eV above its start. So as far as it was followed, the step needs only the rise to the products apart. The rest of the way to the gas wasn't calculated.", "values": [{"quantity": "rise with no saddle", "definition": "The energy of the products apart less that of the surface before the step. r²SCAN+rVV10 found no saddle on the way. The other methods didn't test for one.", "eV": {"r²SCAN+rVV10": 2.44, "HSE06-D3(BJ)": 2.38, "rev-vdW-DF2": 2.11, "RPBE": 1.76}, "agreement": "The slab's 3 methods with dispersion span 0.33 eV, or 14% of r²SCAN+rVV10's value.", "zero_point_term_to_add_eV": {"r²SCAN+rVV10": -0.07}}, {"quantity": "largest rise", "definition": "Each method's own largest rise from one state to a later one, between the reactants and the products, among the states that it calculated. In r²SCAN+rVV10 it's from the surface before the step to the products apart.", "eV": {"r²SCAN+rVV10": 2.44, "HSE06-D3(BJ)": 2.38, "rev-vdW-DF2": 2.11, "RPBE": 1.81}, "agreement": "The slab's 3 methods with dispersion span 0.33 eV, or 14% of r²SCAN+rVV10's value.", "zero_point_term_to_add_eV": {"r²SCAN+rVV10": -0.07}}, {"quantity": "reaction energy", "definition": "The energy of the products apart less that of the surface before the step. It's negative where the step releases energy. The surface after is the lowest of 3 relaxed forms.", "eV": {"r²SCAN+rVV10": 2.44, "HSE06-D3(BJ)": 2.38, "rev-vdW-DF2": 2.11, "RPBE": 1.76}, "agreement": "The slab's 3 methods with dispersion agree on the sign, and span 0.33 eV, or 14% of r²SCAN+rVV10's value. RPBE, without dispersion, has the same sign as r²SCAN+rVV10.", "zero_point_term_to_add_eV": {"r²SCAN+rVV10": -0.07}}, {"quantity": "reaction energy before anything leaves", "definition": "The energy of the path's end less that of the surface before the step.", "eV": {"r²SCAN+rVV10": 2.1, "HSE06-D3(BJ)": 2.03, "rev-vdW-DF2": 1.83, "RPBE": 1.81}, "agreement": "The slab's 3 methods with dispersion agree on the sign, and span 0.27 eV, or 13% of r²SCAN+rVV10's value. RPBE, without dispersion, has the same sign as r²SCAN+rVV10.", "zero_point_term_to_add_eV": {"r²SCAN+rVV10": -0.04}}, {"quantity": "desorption energy of what leaves", "definition": "The energy of the products apart less that of the path's end. It includes the surface's relaxation afterwards, and no barrier to it was searched for.", "eV": {"r²SCAN+rVV10": 0.34, "HSE06-D3(BJ)": 0.35, "rev-vdW-DF2": 0.28, "RPBE": -0.05}, "agreement": "The slab's 3 methods with dispersion agree on the sign, and span 0.07 eV, or 21% of r²SCAN+rVV10's value. RPBE, without dispersion, has the opposite sign to r²SCAN+rVV10.", "zero_point_term_to_add_eV": {"r²SCAN+rVV10": -0.03}}], "notes": ["HSE06-D3(BJ)'s values are less sure, since the program warned of the surface before the step, the path's end and the surface after the step (dispersion reference change)."], "states": {"about": "All of these are r²SCAN+rVV10's, unless a key names another method. An atom's number is its place in the cell, and a bonded neighbour is any atom within about 1.3 times the sum of the covalent radii, which at a saddle can be a mere contact. Energies count from the surface before the step, with any arriving gas far away. Stiff vibrations are the harmonic ones above 1300 cm⁻¹, of the atoms around the reacting bonds alone. Bader's charges are left out where their basins were doubtful, and on a slab with covalent bonds between like atoms, where their signs can mislead. Löwdin's are on another scale, and are too positive by the electrons that their orbitals miss, as their mean shows. A slab's gap and edges are those of the whole thin slab at its k-points, surface states and underside included, so they aren't the material's own. Those points omit Γ, so they can overstate even the slab's gap, and serve only to compare states. Where a molecule has no bound empty level, its LUMO is a state of its box. The dipole is the whole cell's, and is positive where its positive end is on top.", "in_order": [{"state": "the surface before the step", "is": "a minimum", "energy_eV": 0.0, "lengths_Å": {"Cl146–H145": 3.81, "Ge12–H145": 1.53, "Si11–H145": 3.37, "Si11–Cl146": 2.08}, "stiff_vibrations_per_cm": [2081], "bonded_neighbours_Å": {"Si11": "Cl146 2.08, Si27 2.34, Ge23 2.39, Ge12 2.44", "Ge12": "H145 1.53, Si28 2.40, Si24 2.40, Si11 2.44", "H145": "Ge12 1.53", "Cl146": "Si11 2.08"}, "loewdin_charges_e": {"Si11": 0.42, "Ge12": 0.04, "H145": 0.0, "Cl146": -0.23, "mean of all atoms": 0.04}, "gap_eV": {"r²SCAN+rVV10": 0.73, "HSE06-D3(BJ)": 1.12}, "band_edges_from_the_vacuum_eV": {"r²SCAN+rVV10": {"highest_filled": -5.39, "lowest_empty": -4.65}, "HSE06-D3(BJ)": {"highest_filled": -5.55, "lowest_empty": -4.43}}, "dipole_e_Å": -0.32}, {"state": "the path's start", "is": "a minimum", "energy_eV": 0.0, "lengths_Å": {"Cl146–H145": 3.81, "Ge12–H145": 1.53, "Si11–H145": 3.37, "Si11–Cl146": 2.08}}, {"state": "the path's end", "is": "a minimum", "energy_eV": 2.1, "lengths_Å": {"Cl146–H145": 1.31, "Ge12–H145": 2.62, "Si11–H145": 2.69, "Si11–Cl146": 2.62}, "stiff_vibrations_per_cm": [2507], "bonded_neighbours_Å": {"Si11": "Si27 2.32, Ge23 2.36, Ge12 2.46, Cl146 2.62", "Ge12": "Si28 2.45, Si24 2.45, Si11 2.46", "H145": "Cl146 1.31", "Cl146": "H145 1.31, Si11 2.62"}, "loewdin_charges_e": {"Si11": 0.29, "Ge12": -0.25, "H145": 0.27, "Cl146": -0.02, "mean of all atoms": 0.04}, "gap_eV": {"r²SCAN+rVV10": 0.73, "HSE06-D3(BJ)": 1.11}, "dipole_e_Å": -0.05}, {"state": "the surface after the step", "is": "a minimum", "bonded_neighbours_Å": {"Si11": "Si27 2.31, Ge23 2.35, Ge12 2.43", "Ge12": "Si11 2.43, Si28 2.46, Si24 2.47"}, "loewdin_charges_e": {"Si11": 0.28, "Ge12": -0.16, "mean of all atoms": 0.04}, "gap_eV": {"r²SCAN+rVV10": 0.7, "HSE06-D3(BJ)": 1.08}, "band_edges_from_the_vacuum_eV": {"r²SCAN+rVV10": {"highest_filled": -5.33, "lowest_empty": -4.63}, "HSE06-D3(BJ)": {"highest_filled": -5.48, "lowest_empty": -4.4}}, "dipole_e_Å": -0.25}, {"state": "the leaving gas", "is": "a molecule of HCl", "lengths_Å": {"Cl146–H145": 1.28}, "stiff_vibrations_per_cm": [2972], "bonded_neighbours_Å": {"H145": "Cl146 1.28", "Cl146": "H145 1.28"}, "loewdin_charges_e": {"H145": 0.28, "Cl146": -0.19, "mean of all atoms": 0.05}, "homo_lumo_gap_eV": {"r²SCAN+rVV10": 7.77, "HSE06-D3(BJ)": 8.29}}]}, "structures": {"about": "Positions in Å of the reacting groups and the atoms that hold them, with the vacuum along +z. The slab is periodic in its plane, so two bonded atoms may be printed a cell apart. The minima and saddles are r²SCAN+rVV10's.", "the path's start": "Si11 8.35 7.74 15.14; Ge12 10.79 7.69 15.19; Ge23 7.80 5.72 14.00; Si24 11.43 5.76 13.92; Si27 7.85 9.70 13.95; Si28 11.44 9.59 13.90; H145 11.38 7.70 16.61; Cl146 7.60 7.77 17.07", "the path's end": "Si11 8.60 7.74 14.83; Ge12 10.97 7.69 15.52; Ge23 7.78 5.68 14.00; Si24 11.44 5.84 13.97; Si27 7.83 9.74 13.94; Si28 11.44 9.50 13.95; H145 9.21 7.76 17.46; Cl146 7.90 7.79 17.36"}, "run_times": ["relaxations with the learned potential PET-MAD and D3(BJ) (146 atoms): 109 s on 8 vCPUs (AMD EPYC).", "r²SCAN+rVV10 relaxation in our DFT code, with the learned potential PET-MAD choosing the steps, 7 runs (144 to 146 atoms): 70 to 180 s each on 16 vCPUs (AMD EPYC, Intel Xeon).", "r²SCAN+rVV10 single point in our DFT code, with a search for lower electronic states, 10 runs (144 to 146 atoms): 182 to 559 s each on 16 vCPUs (AMD EPYC, Intel Xeon).", "search for the step's paths with the learned potential PET-MAD and D3(BJ) (146 atoms): 2,459 s on 16 vCPUs (Intel Xeon).", "r²SCAN+rVV10 search for saddles and their ends in our DFT code, with the learned potential PET-MAD choosing the steps (146 atoms): 4,138 s on 16 vCPUs (AMD EPYC).", "r²SCAN+rVV10 relaxation of a molecule in our DFT code, with the learned potential PET-MAD choosing the steps (2 atoms): 22 s on 8 vCPUs (Intel Xeon).", "r²SCAN+rVV10 single point of a molecule in our DFT code, with a search for lower electronic states (2 atoms): 22 s on 8 vCPUs (Intel Xeon).", "rev-vdW-DF2 single point of a molecule in our DFT code, with a search for lower electronic states (2 atoms): 17 s on 8 vCPUs (Intel Xeon).", "RPBE single point of a molecule in our DFT code, with a search for lower electronic states (2 atoms): 15 s on 8 vCPUs (Intel Xeon).", "HSE06-D3(BJ) single point of a molecule in our DFT code, with a search for lower electronic states (2 atoms): 25 s on 8 vCPUs (Intel Xeon).", "rev-vdW-DF2 single point in our DFT code, with a search for lower electronic states (146 atoms): 125 s on 16 vCPUs (Intel Xeon).", "RPBE single point in our DFT code, with a search for lower electronic states (146 atoms): 126 s on 16 vCPUs (Intel Xeon).", "HSE06-D3(BJ) single point in our DFT code, with a search for lower electronic states (146 atoms): 30 s on one H200.", "rev-vdW-DF2 single points on 2 structures in our DFT code, with a search for lower electronic states (146 atoms): 240 s on 16 vCPUs (AMD EPYC).", "RPBE single points on 2 structures in our DFT code, with a search for lower electronic states (146 atoms): 172 s on 16 vCPUs (AMD EPYC).", "HSE06-D3(BJ) single points on 2 structures in our DFT code, with a search for lower electronic states (146 atoms): 47 s on one H200.", "r²SCAN+rVV10 force constants by finite differences in our DFT code, 3 runs (144 to 146 atoms): 724 to 1,199 s each on 16 vCPUs (AMD EPYC, Intel Xeon).", "r²SCAN+rVV10 force constants by finite differences in our DFT code (2 atoms): 53 s on 8 vCPUs (Intel Xeon)."]}